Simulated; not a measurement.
{"formula": "Nb3Sn", "space_group": "Pm-3n", "property": "the elastic constants, and the bulk, shear and Young's moduli", "method": {"name": "small strains, starting from the crystal as relaxed in PBE", "program": "our DFT code", "run_in": "PBE", "as_run": ["Our DFT code strained the relaxed crystal, in PBE."], "in_general": "The cell is strained slightly along each independent direction, its atoms are relaxed, and the elastic constants are read from the stresses, in the ground state's own method and magnetic order. The moduli are Hill's means for a dense polycrystal at 0 K. They say how a perfect crystal gives at first, and nothing of when it yields or breaks. Our DFT code, VASP or ABINIT gives the forces and stresses, and our own scripts fit the constants to them. Outside our DFT code they also relax the atoms, and they correct VASP's stress for its cutoff."}, "notes": ["Our DFT code strained the relaxed crystal, in PBE."], "structure": {"cell": {"a": 5.319}, "sites": [["Nb", "6c", 0.25, 0, 0.5], ["Sn", "2a", 0, 0, 0]], "relaxed_in": "PBE", "starting_structure": "a measured one from the Crystallography Open Database"}, "values": {"bulk_modulus_in_GPa": 164, "shear_modulus_in_GPa": 30, "Young's_modulus_in_GPa": 85}, "notes_on_the_results": {"notes": ["Elastic constants in GPa (atoms relaxed under strains of about 2%): C₁₁ = 214, C₁₂ = 139, C₄₄ = 26.0.", "A polycrystal, by Hill's mean: bulk modulus 164 GPa, shear modulus 30.1 GPa, Young's modulus 85.2 GPa, Poisson's ratio 0.41."]}, "run_times": {"this_calculation": ["Our DFT code, PBE relaxation in a fixed cell for the elastic constants, 2 runs (8 atoms, 13×13×13 k-mesh, 6 steps): 34 to 49 s each on 16 vCPUs (AMD EPYC)."]}}